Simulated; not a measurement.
{"formula": "CuAlS2", "space_group": "I-42d", "property": "relaxed structure and ground state", "method": {"name": "r²SCAN+D3", "program": "dft", "in_general": "The crystal is relaxed with density functional theory in a plane-wave PAW code, using r²SCAN+D3, with spin. That is r²SCAN, a meta-GGA functional, with the D3(BJ) correction for dispersion forces. DFT starts from a learned potential's guess (PET-MAD or PET-OMat) where that lies near the starting structure, and from the starting structure too where the guess goes far. A few collinear magnetic orders are tried wherever a moment survives, and the relaxation keeps the starting symmetry unless such an order lowers it. All this is at 0 K, for perfectly ordered crystals, without zero-point energy, spin–orbit coupling or a Hubbard U. D3 adds an attraction between pairs of atoms, whose strength goes by their elements and their numbers of neighbours. It is used with Becke–Johnson damping and without its three-body term. D4 has one, but its pair terms differ too, since they depend on charges and have other fitted numbers. In the binding between layers, chains or molecules, that difference outweighed the triples in about half of 38 crystals that we compared. For some elements the pairs' strength can change abruptly with the number of neighbours, which put steps of up to 75 meV per atom in the energies of their measured crystals as we scaled the cells. Such steps turned up with Cr, Mn, Fe, Co, Ni, Ge, Mo, Tc, Ru, Pd, In, Sn, W, Re, Tl and Pb, though seldom with some of them."}, "structure": {"cell": {"a": 5.267, "c": 10.426}, "sites": [["Cu", "4a", 0, 0, 0], ["Al", "4b", 0, 0, 0.5], ["S", "8d", 0.2562, 0.25, 0.125]], "relaxed_in": "r²SCAN+D3", "starting_structure": "a measured one from the Crystallography Open Database", "before_relaxation": {"space_group": "I-42d", "cell": {"a": 5.334, "c": 10.444}, "sites": [["Cu", "4a", 0, 0, 0], ["Al", "4b", 0, 0, 0.5], ["S", "8d", 0.268, 0.25, 0.125]]}}, "values": {"volume_Å3_per_atom": 18.08, "density_g_per_cm3": 3.55, "formation_energy_eV_per_atom": -0.962, "band_gap_eV": 2.27, "least_direct_gap_eV": 2.27, "magnetic_order": "none"}, "measured": ["Measured at an unlisted temperature: a = 5.334 Å and c = 10.444 Å (Brandt et al., Solid State Communications, 1973; COD 9009930). The relaxed volume is 2.7% smaller. In the measured cell, the relaxed fractional coordinates put every atom within 0.07 Å of its measured place."], "notes_on_the_results": {"notes": ["Relaxed CuAlS₂: space group I-42d, 8 atoms in the primitive cell, 18.08 Å³ per atom, 3.55 g/cm³", "Neighbours: Cu has 4 S at 2.29 Å [CuS₄ tetrahedron]. Al has 4 S at 2.25 Å [AlS₄ tetrahedron]. S has 2 Al at 2.25 Å and 2 Cu at 2.29 Å. The shortest Cu–Cu distance is 3.71 Å, Cu–Al 3.71 Å and Al–Al 3.71 Å.", "Formation energy: −0.962 eV per atom, from fcc Cu (space group Fm-3m), fcc Al (space group Fm-3m) and orthorhombic S₈ (space group Fddd).", "Magnetism: no moments survive from a start with parallel spins.", "Band gap (r²SCAN+D3): 2.27 eV, direct, at Γ."]}, "run_times": {"this_calculation": ["r²SCAN+D3 single point, 2 runs (8 atoms): 4 s (245 k-points) and 9 s (75 k-points, spin-polarised) on 4 vCPUs (AMD EPYC).", "r²SCAN+D3 relaxation (8 atoms, 75 k-points, 4 steps): 10 s on 4 vCPUs (AMD EPYC).", "r²SCAN+D3 single point with band energies, 2 runs (8 atoms, 75 k-points): 5 s (bands at 3 k-points) and 7 s (bands at 55 k-points) on 4 vCPUs.", "s-dftd3, D3 dispersion energies at several volumes (8 atoms): 1 s on 4 vCPUs (AMD EPYC).", "Together these used 2.4 vCPU-minutes."]}}